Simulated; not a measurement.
{"formula": "Mg6CuAg5", "space_group": "Cmmm", "property": "electric field gradients and quadrupole couplings", "method": {"name": "r²SCAN", "program": "dft", "known_error": "In our tests on 74 crystals, 83 quadrupole couplings of various elements lay typically 10% from the measured ones, and within 25% four times in five, though small ones can be far off."}, "notes": ["The gradients are for atoms at rest. Vzz is the tensor's principal value of largest size. A coupling is the size of eQVzz/h, for the isotope's tabulated quadrupole moment Q (Stone, IAEA, INDC(NDS)-0833, 2021). A site's number counts its element's sites in the structure's order."], "caution": "Some of these results are doubtful; see the notes after them.", "values": {"sites": {"Mg1": {"Vzz_1e21_V_per_m2": 0.11, "asymmetry": 0.23, "isotope": "25Mg", "quadrupole_coupling_size_MHz": 0.507, "highest_NQR_line_MHz": 0.151}, "Mg2": {"Vzz_1e21_V_per_m2": -0.06, "asymmetry": 0.12, "isotope": "25Mg", "quadrupole_coupling_size_MHz": 0.306, "highest_NQR_line_MHz": 0.092}, "Cu": {"Vzz_1e21_V_per_m2": -0.15, "asymmetry": 0.63, "Vzz_axis": "along c", "isotope": "63Cu", "quadrupole_coupling_size_MHz": 0.776, "highest_NQR_line_MHz": 0.413}, "Ag1": {"Vzz_1e21_V_per_m2": -1.04, "asymmetry": 0.26}, "Ag2": {"Vzz_1e21_V_per_m2": null}, "Ag3": {"Vzz_1e21_V_per_m2": null}}}, "structure": {"cell": {"a": 4.637, "b": 13.913, "c": 6.537}, "sites": [["Mg", "4k", 0, 0, 0.242], ["Mg", "8n", 0, 0.3374, 0.2458], ["Cu", "2b", 0.5, 0, 0], ["Ag", "2c", 0.5, 0, 0.5], ["Ag", "4i", 0, 0.1686, 0], ["Ag", "4j", 0, 0.1686, 0.5]], "relaxed_in": "r²SCAN", "starting_structure": "a calculated one from the Alexandria database"}, "ground_state": {"method": "r²SCAN", "program": "dft", "energy_above_hull_meV_per_atom": 15, "magnetic_order": "none"}, "notes_on_the_results": {"notes": ["In 10²¹ V/m², Vzz comes out as +0.31 (asymmetry 0.56) at Ag2 and −0.28 (asymmetry 0.43) at Ag3. That isn't given as a value, since it changes much with the k-points.", "At Cu, a coarser mesh of k-points changes the gradient by 25%.", "By Löwdin's projections, Cu's d orbitals hold 9.87 electrons, and dxy + dx²−y² − (dxz + dyz)/2 − dz² is 0.00, with z along the axis of Vzz. These counts move charge from anions to cations, so they compare only between sites with like neighbours, and to about 0.03 electron. A positive imbalance makes Vzz more positive, but uneven p orbitals, which aren't counted, often outweigh it.", "At Mg1, Mg2 and Ag1, a coarser mesh of k-points may change the gradient by up to a quarter, or by 0.04 × 10²¹ V/m² where it is small.", "The remaining notes are on the crystal's structure and ground state.", "The crystal's relaxation began in space group P2/m with 12 atoms in the primitive cell, and ended within 0.03 Å of the higher symmetry of space group Cmmm."]}, "run_times": {"this_property": ["r²SCAN single point with electric field gradients, 2 runs (12 atoms): 20 s (440 k-points) and 26 s (900 k-points) on 16 vCPUs (AMD EPYC).", "r²SCAN single point (12 atoms, 440 k-points): 24 s on 16 vCPUs (AMD EPYC).", "Together these used 19 vCPU-minutes."]}}